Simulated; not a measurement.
{"formula": "BaNb8O14", "space_group": "Pbam", "property": "electric field gradients and quadrupole couplings", "method": {"name": "r²SCAN", "program": "dft", "known_error": "In our tests on 74 crystals, 83 quadrupole couplings of various elements lay typically 10% from the measured ones, and within 25% four times in five, though small ones can be far off."}, "notes": ["The gradients are for atoms at rest. Vzz is the tensor's principal value of largest size. A coupling is the size of eQVzz/h, for the isotope's tabulated quadrupole moment Q (Stone, IAEA, INDC(NDS)-0833, 2021). A site's number counts its element's sites in the structure's order."], "caution": "The crystal's structure or ground state is in some doubt; see the notes after the results.", "structure": {"cell": {"a": 9.378, "b": 10.283, "c": 5.956}, "sites": [["Ba", "2a", 0, 0, 0], ["Nb", "4g", 0.119, 0.3351, 0], ["Nb", "4h", 0.1184, 0.8367, 0.5], ["Nb", "8i", 0.1238, 0.5763, 0.2311], ["O", "2b", 0, 0, 0.5], ["O", "2d", 0, 0.5, 0.5], ["O", "4g", 0.2431, 0.1553, 0], ["O", "4h", 0.2305, 0.6788, 0.5], ["O", "8i", 0.0063, 0.7534, 0.2477], ["O", "8i", 0.2435, 0.9126, 0.2508]], "relaxed_in": "r²SCAN", "starting_structure": "a calculated one from the Materials Project"}, "values": {"sites": {"Ba": {"Vzz_1e21_V_per_m2": -5.24, "asymmetry": 0.31, "isotope": "137Ba", "quadrupole_coupling_size_MHz": 29.9, "highest_NQR_line_MHz": 15.2}, "Nb1": {"Vzz_1e21_V_per_m2": -13.2, "asymmetry": 0.05, "Vzz_axis": "towards a neighbouring O", "isotope": "93Nb", "quadrupole_coupling_size_MHz": 102, "highest_NQR_line_MHz": 17.1}, "Nb2": {"Vzz_1e21_V_per_m2": -10.3, "asymmetry": 0.62, "Vzz_axis": "towards a neighbouring O", "isotope": "93Nb", "quadrupole_coupling_size_MHz": 79.6, "highest_NQR_line_MHz": 12.8}, "Nb3": {"Vzz_1e21_V_per_m2": -9.32, "asymmetry": 0.36, "Vzz_axis": "towards a neighbouring O", "isotope": "93Nb", "quadrupole_coupling_size_MHz": 72.1, "highest_NQR_line_MHz": 11.9}, "O1": {"Vzz_1e21_V_per_m2": 1.54, "asymmetry": 0.75, "isotope": "17O", "quadrupole_coupling_size_MHz": 0.95, "highest_NQR_line_MHz": 0.262}, "O2": {"Vzz_1e21_V_per_m2": -2.04, "asymmetry": 0.59, "isotope": "17O", "quadrupole_coupling_size_MHz": 1.26, "highest_NQR_line_MHz": 0.358}, "O3": {"Vzz_1e21_V_per_m2": 1.59, "asymmetry": 0.29, "isotope": "17O", "quadrupole_coupling_size_MHz": 0.985, "highest_NQR_line_MHz": 0.291}, "O4": {"Vzz_1e21_V_per_m2": -3.43, "asymmetry": 0.09, "isotope": "17O", "quadrupole_coupling_size_MHz": 2.12, "highest_NQR_line_MHz": 0.636}, "O5": {"Vzz_1e21_V_per_m2": -1.92, "asymmetry": 0.23, "isotope": "17O", "quadrupole_coupling_size_MHz": 1.19, "highest_NQR_line_MHz": 0.353}, "O6": {"Vzz_1e21_V_per_m2": 1.71, "asymmetry": 0.56, "isotope": "17O", "quadrupole_coupling_size_MHz": 1.06, "highest_NQR_line_MHz": 0.301}}}, "ground_state": {"method": "r²SCAN", "program": "dft", "energy_above_hull_meV_per_atom": 0, "magnetic_order": "none"}, "notes_on_the_results": {"notes": ["By Löwdin's projections, Nb1's d orbitals hold 3.61 electrons, and dxy + dx²−y² − (dxz + dyz)/2 − dz² is −0.68, with z along the axis of Vzz; Nb2's d orbitals hold 3.05 electrons, and dxy + dx²−y² − (dxz + dyz)/2 − dz² is −0.13, with z along the axis of Vzz; Nb3's d orbitals hold 3.64 electrons, and dxy + dx²−y² − (dxz + dyz)/2 − dz² is −0.62, with z along the axis of Vzz. These counts move charge from anions to cations, so they compare only between sites with like neighbours, and to about 0.03 electron. A positive imbalance makes Vzz more positive, but uneven p orbitals, which aren't counted, often outweigh it.", "The remaining notes are on the crystal's structure and ground state.", "In r²SCAN, a gap as narrow as this crystal's is often half the real one, or less."]}, "run_times": {"this_property": ["r²SCAN single point with electric field gradients (46 atoms, 72 k-points): 22 s on 16 vCPUs (Intel Xeon).", "r²SCAN single point (46 atoms, 72 k-points): 36 s on 16 vCPUs (Intel Xeon).", "Together these used 15 vCPU-minutes."]}}